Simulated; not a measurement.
{"formula": "BaTiO3", "space_group": "C222_1", "property": "orbital make-up of the electronic states", "method": {"name": "r²SCAN, with Löwdin's projections of the states", "program": "our DFT code", "known_error": "In our tests on 61 crystals, our DFT code and VASP agreed within 0.05 eV on a centre and 1 point on a share nine times in ten, but another choice of orbitals often changes a share by 10 to 60% of itself, and typically moves a centre by 0.1 eV, or by 0.3 for an early metal's d and 0.7 for a metal's p."}, "notes": ["Our DFT code projects the states on free atoms' orbitals, made orthogonal by Löwdin's method, and our own script averages over energy, so counts and shares are approximate.", "A shell's centre is the mean energy of the middle 80% of its filled states, over all its element's atoms, and its marks are the means around their 10% and 90% points. Its count includes its share of the bonds, so a formally empty shell has one too.", "What a shell has below the lowest energy that is counted, as in the 2s bands of N, O and F, is left out, so its count can be short.", "Energies are from the valence-band top, and states are counted down to −12 eV, or −17 for Ba 5p. A shell may have gaps between its marks, so its centre is a mean and needn't be a level. Weight in a distant band can pull a mark far out, and the centre too.", "The shares of the highest filled and the lowest empty state are means over any states that are degenerate with them. Those within 0.3 eV can differ, since a flatter band nearby can outweigh that state.", "The rest of the states lies in shells that aren't named, such as most elements' outer s, or in no orbital, as between the atoms. Most metals' empty p shells aren't projected on, so their neighbours' counts and shares take in part of that weight.", "The empty d shell of Ba is projected on for the shares, and not for the counts.", "The d shell of Ba is wide enough to take in part of the neighbours' states, so its weight in the filled states can be too high.", "These states are calculated without spin–orbit coupling, which would split Ba 5p.", "The remaining notes are on the crystal's structure and ground state.", "The crystal lies 6 meV per atom above another structure of this formula, a measured one (COD 9016624) in space group R3m.", "A real form can lie above another if it is made at high pressure or temperature. DFT can also misrank two forms, as r²SCAN puts rutile above anatase, and hcp Co above bcc.", "The gap in r²SCAN is typically 20 to 30% too narrow, by our tests."], "values": {"filled_shells": {"Ba 5p": {"electrons_per_atom": 5.9, "centre_eV": -10.4, "lower_mark_eV": -10.7, "upper_mark_eV": -9.0}, "Ti 3d": {"electrons_per_atom": 2.0, "centre_eV": -3.02, "lower_mark_eV": -3.9, "upper_mark_eV": -1.6}, "O 2p": {"electrons_per_atom": 5.1, "centre_eV": -2.07, "lower_mark_eV": -3.8, "upper_mark_eV": -0.5}}, "shares_within_0.3_eV_of_the_valence_band_top_percent": {"O 2p": 95, "Ba 5d": 2, "Ti 3d": 1, "the rest": 2}, "shares_within_0.3_eV_of_the_conduction_band_bottom_percent": {"Ti 3d": 86, "O 2p": 8, "Ba 5d": 5, "the rest": 1}, "shares_of_the_highest_filled_state_percent": {"O 2p": 99, "the rest": 1}, "shares_of_the_lowest_empty_state_percent": {"Ti 3d": 85, "Ba 5d": 7, "O 2p": 7, "the rest": 2}}, "structure": {"cell": {"a": 5.764, "b": 9.914, "c": 13.987}, "sites": [["Ba", "4b", 0, 0.0009, 0.25], ["Ba", "8c", 0.0146, 0.3343, 0.0966], ["Ti", "4a", 0.0271, 0, 0], ["Ti", "8c", 0.0237, 0.3314, 0.8461], ["O", "4b", 0, 0.5208, 0.25], ["O", "8c", 0.0004, 0.1644, 0.9196], ["O", "8c", 0.2244, 0.2557, 0.7532], ["O", "8c", 0.2473, 0.0822, 0.0806], ["O", "8c", 0.2489, 0.0844, 0.4191]], "relaxed_in": "r²SCAN", "starting_structure": "a calculated one from the Materials Project"}, "ground_state": {"method": "r²SCAN", "program": "our DFT code", "energy_above_hull_meV_per_atom": 6, "magnetic_order": "none"}, "notes_on_the_results": {"notes": ["The highest energy at which Ba 5p holds most of the states is −10.02 eV, and the next band begins 5.75 eV above that."]}, "run_times": {"this_property": ["Our DFT code, r²SCAN single point with density of states, 2 runs (30 atoms, 75 k-points, 484-point k-mesh for the density of states): 1.8 to 2.0 min each on 16 vCPUs (AMD EPYC).", "Of these, the runs added for the analysis of the shells (methods run: r²SCAN) used 28 vCPU-minutes.", "Of these, the runs added for the analysis of the band edges (methods run: r²SCAN) used 33 vCPU-minutes.", "A calculation may also rest on runs that weren't added for it."]}}